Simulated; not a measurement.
{"step": "CuCl* + H* → Cu* + HCl*", "face": "θ-CuAl₂(001)", "about": "Part of a network of reactions for the thermal atomic layer deposition of CuAl2 on itself. The slab was cut from the crystal at rev-vdW-DF2's lattice (a = 6.044, c = 4.870 Å), and is 7.1 Å thick, with its lowest 55% of atoms held and Al outermost. In rev-vdW-DF2 it had the lowest surface energy of 29 endings of 9 low-index faces that aren't polar, each in its smallest cell, at chemical potentials midway between those of the film's equilibria with its two neighbouring solids. In rev-vdW-DF2's tests of this slab with Cl, CO and an adatom, a finer k-mesh than the energies' moved an energy of adsorption by up to 0.07 eV (5.8%), a wider cell (where the site was the same) by 0.02 eV (1.8%), and more held layers by 0.10 eV (8.0%), where the percentages are of those energies' mean size. The film is taken to be this form of the crystal, though it may grow in another, or be amorphous.", "method": "Plane-wave PAW DFT in our DFT code. rev-vdW-DF2 made the structures and vibrations, from starts that learned potentials proposed, and r²SCAN+rVV10, optB88-vdW and RPBE are single points on those structures. optB88-vdW is close kin to rev-vdW-DF2, so their agreement shows little, and RPBE has no dispersion, so it binds large fragments too weakly. A star marks what is adsorbed. Each fragment is alone in its cell on a clean face, where a film that grows is crowded and rough. Energies are electronic, with no zero-point energy unless they say so. The slab is Al64Cu24, with its lowest 48 atoms held, in a cell of 1.46 nm² by 25 Å, with a dipole correction. Its k-mesh is 3×3 for structures and 3×3 for energies, which are extrapolated from a Gaussian smearing of 0.2 eV. Each energy had a search for lower electronic states. rev-vdW-DF2's also tested for a magnet, and the other methods have spin only where it found one. Wavenumbers are with the slab held still, so by the reduced mass the stretch of a bond to one of its atoms is too low, by up to about half where that atom is much the lighter. Reactants and products are each at their lowest found, and apart, from runs that aren't among those timed here. For a metal complex that any cycle doses, a whole silane, H2, O2, O3 and N2O, that is only among the forms in which it lands from the gas. Atoms count as bonded within 1.22 times the sum of their covalent radii plus 0.1 Å, and hollows of different stacking aren't told apart.", "search": "The learned potential PET-MAD began 18 scans and 40 guesses with the bonds half made, and refined the lowest, which it also tried at 24 other places. Another learned potential climbed from 32 copies of the lowest tops. DFT tried 3 of the lowest paths, and a lower one may exist. Moves between sites and conformers are taken to be faster than the step. One calculator jumped between all these structures, which is the likely cause of any warning on its trajectory's energy.", "known_errors": ["Against 15 barriers of small molecules on Ru, Rh, Ir and NiAl, derived from measurements (three are those of functionals that match molecular beams, one of them RPBE), the mean absolute error was 0.41 eV (46% of the mean size) in rev-vdW-DF2, 0.50 (55%) in r²SCAN+rVV10, 0.35 (39%) in optB88-vdW and 0.16 (18%) in RPBE. On average rev-vdW-DF2 put the 7 from the gas 0.56 eV (77%) too low, the 5 splittings on the surface 0.29 eV (31%) too low and the 3 recombinations 0.28 eV (22%) too high. In rev-vdW-DF2, 29 differences between them of over 0.2 eV (0.87 on average) were 58% off, and 86% had the right sign. So rev-vdW-DF2 missed our pass mark (0.2 eV and 25%, with differences under 50% off and 85% right in sign). RPBE met it. Trends between faces are barely tested. No measured case had a halogen, a precursor or a large ligand, or was on Mo or a silicide.", "In all 26 whole reactions that were checked against tabulated enthalpies (of metal halides, carbonyls and RuO₄), all four methods put the way from the gaseous precursor to the film too far uphill, by a mean 1.6 to 1.9 eV a molecule (47% to 57% of the mean size). Their spread doesn't show this error, and how it's shared among the steps is unknown.", "A random 162 steps were searched again on PET-MAD alone, about three times as hard and from another seed. In rev-vdW-DF2 its top was over 0.1 eV lower (about 14% of a typical barrier) in 24, and that much higher in 11. Only 10 of the lower ones were converged saddles that lead to the products, and those were at most 0.5 eV lower.", "As a test of the program alone, VASP made r²SCAN+rVV10 single points on the same structures for 1099 steps of smaller fragments without spin. Its barriers differed from our DFT code's by a mean 0.004 eV (0.6% of their mean size), and by at most 0.03."], "outcome": "The top is a saddle that was converged on DFT's forces, with a negative curvature along its mode. DFT relaxations from its two sides gave the structures before and after it. Those could stop at 0.05 eV/Å, so either may be a shelf and no true minimum.", "top_above_the_reactants_eV": {"rev-vdW-DF2": 1.6, "r²SCAN+rVV10": 1.68, "optB88-vdW": 1.7, "RPBE": 1.41, "range": "0.29 eV, 18% of their mean size (0.10 eV without RPBE)"}, "reaction_energy_eV": {"rev-vdW-DF2": 1.49, "r²SCAN+rVV10": 1.42, "optB88-vdW": 1.56, "RPBE": 1.4, "range": "0.16 eV, 11% of their mean size (0.14 eV without RPBE)", "signs": "agree"}, "rates": {"about": "By transition-state theory, at kT/h over the highest in free energy of the top and the two sides, with no tunnelling, diffusion or count of equivalent paths. Where two fragments meet, a constant is per site, and is to be multiplied by both coverages. The adsorbate's atoms vibrate harmonically on a rigid slab, with imaginary modes and those under 50 cm⁻¹ raised to that, which understates the entropy of what is loosely bound.", "°C": [200, 300, 400], "forward": {"rev-vdW-DF2_zero_point_change_to_the_top_eV": -0.01, "rev-vdW-DF2_prefactor_over_the_top_at_300_°C_per_s": "2.5e+13", "log10_rate_constant_per_s": {"rev-vdW-DF2": [-3.6, -0.6, 1.6], "r²SCAN+rVV10": [-4.4, -1.2, 1.0], "optB88-vdW": [-4.6, -1.4, 0.8], "RPBE": [-1.5, 1.1, 3.0], "range": [3.1, 2.5, 2.2], "range_without_RPBE": [1.0, 0.8, 0.8]}}, "backward": {"rev-vdW-DF2_zero_point_change_to_the_top_eV": -0.03, "rev-vdW-DF2_prefactor_over_the_top_at_300_°C_per_s": "3.8e+12", "log10_rate_constant_per_s": {"rev-vdW-DF2": [11.7, 11.9, 12.0], "r²SCAN+rVV10": [10.1, 10.6, 10.9], "optB88-vdW": [11.4, 11.6, 11.8], "RPBE": [12.7, 12.7, 12.7], "range": [2.6, 2.1, 1.8], "range_without_RPBE": [1.6, 1.3, 1.1]}}}, "in_rev-vdW-DF2": {"apart": {"CuCl*": "Cu to 4 Al and 1 Cu; Cl to 1 Al", "H*": "H to 1 Al", "Cu*": "Cu to 4 Al and 2 Cu", "HCl*": "no bond to the slab"}, "along_the_path": {"before": {"eV_against_the_top_on_the_structures_mesh": -1.9, "parting_Cu1–Cl2_Å": 2.32, "forming_Cl2–H3_Å": 3.59, "bonded": "Cu to 4 Al and 1 Cu; Cl to 1 Al; H to 1 Al"}, "top": {"eV_against_the_top_on_the_structures_mesh": 0.0, "parting_Cu1–Cl2_Å": 3.03, "forming_Cl2–H3_Å": 1.35, "bonded": "Cu to 4 Al and 1 Cu"}, "after": {"eV_against_the_top_on_the_structures_mesh": -0.07, "parting_Cu1–Cl2_Å": 3.9, "forming_Cl2–H3_Å": 1.33, "bonded": "Cu to 4 Al and 1 Cu"}}, "at_the_top": {"bonds_to_the_slab_Å": {"Cu1–Cu(s)": [2.39], "Cu1–Al(s)": [2.5, 2.52, 2.53, 2.53]}, "own_bonds_Å": {"Cl2–H3": 1.35}, "bader_charge_e": -1.0, "bader_charges_e": {"Cu1": -0.87, "Cl2": -0.34, "H3": 0.21}, "work_function_eV": {"clean": 4.06, "with_it": 4.51}, "d_band_centre_of_the_bonded_atoms_when_clean_eV": -3.8, "largest_move_of_a_slab_atom_Å": 0.23, "wavenumbers_cm-1": "40i 11 36 114 119 162 222 323 2095", "structure_Å": "Cu1 0.00 0.00 1.30; Cl2 0.20 -1.15 4.09; H3 0.41 -1.44 2.78; Cu(s) -0.01 0.02 -1.09; Al(s) -2.05 -0.96 0.17; Al(s) -1.01 2.04 0.20; Al(s) 1.00 -2.01 0.20; Al(s) 2.02 1.03 0.19"}}, "doubts": ["Some of these results are doubtful; see the notes after them."], "notes_on_the_results": {"doubts": ["Cu* moves distant atoms of the slab by up to 0.63 Å, so its energy may include a change of the face itself.", "The minimum just before the top, with the reactants side by side, lies 0.32 eV below them apart, so the barrier from there is that much higher."]}, "run_times": ["a search for a fragment's poses with the learned potential PET-MAD (90 atoms): 260 s on 16 vCPUs (AMD EPYC).", "a search for a step's saddles with the learned potential PET-MAD (91 atoms): 2,453 s on 16 vCPUs (AMD EPYC).", "rev-vdW-DF2 search for a saddle and its ends in our DFT code, with the learned potential PET-MAD choosing the steps, 2 runs (91 atoms): 811 to 1,490 s each on 16 vCPUs (AMD EPYC).", "rev-vdW-DF2 relaxation of a slab in our DFT code (88 atoms): 45 s on 16 vCPUs (AMD EPYC).", "rev-vdW-DF2 single point on a slab in our DFT code, with a search for lower electronic states, 3 runs (88 to 91 atoms): 29 to 282 s each on 16 vCPUs (AMD EPYC).", "r²SCAN+rVV10 single point on a slab in our DFT code, with a search for lower electronic states, 2 runs (88 to 91 atoms): 112 to 194 s each on 16 vCPUs (AMD EPYC).", "optB88-vdW single point on a slab in our DFT code, with a search for lower electronic states, 2 runs (88 to 91 atoms): 32 to 85 s each on 16 vCPUs (AMD EPYC).", "RPBE single point on a slab in our DFT code, with a search for lower electronic states, 2 runs (88 to 91 atoms): 34 to 46 s each on 16 vCPUs (AMD EPYC).", "searches for saddles and their ends with a learned potential, and not DFT (91 atoms): 9 s on one shared H100.", "rev-vdW-DF2 force constants of an adsorbate by finite differences in our DFT code (91 atoms): 495 s on 16 vCPUs (AMD EPYC)."]}